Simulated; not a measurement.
{"formula": "CuTiF6", "space_group": "P-1", "property": "magnetic ordering temperature, exchange couplings and magnons", "method": {"name": "r²SCAN+U (U = 3 eV on Cu and 1.4 eV on Ti) fit to collinear orders' energies, with a classical Monte Carlo", "program": "The DFT code and UppASD 6.0.2", "known_error": "Our tests had too few crystals with such spins to give its error."}, "notes": ["The couplings are from the energies of collinear orders, with the relaxed crystal held. 20 runs were made, in cells of up to 32 atoms. The k-meshes have 30 to 60 points.", "The Curie–Weiss temperature is much rougher than an ordering temperature, and can have the wrong sign where couplings compete.", "With the same couplings, quantum spins S would have mean-field and Curie–Weiss temperatures (S + 1)/S times as large as these classical ones.", "With a U the couplings and magnons may still be too strong. Classical spins order too low, which can hide that in the temperature.", "The remaining notes are on the crystal's structure and ground state.", "In our tests on five chlorides and bromides, the gap in r²SCAN with a U was up to 1.5 eV too narrow. We have tested no fluoride, whose gap may be several eV too narrow.", "r²SCAN+U can choose the wrong magnetic order, or give one to a crystal that really has none."], "caution": "Some of these results are doubtful; see the notes after them.", "structure": {"cell": {"a": 5.006, "b": 5.098, "c": 5.302, "alpha": 62.53, "beta": 89.9, "gamma": 61.62}, "sites": [["Cu", "1a", 0, 0, 0], ["Ti", "1f", 0.5, 0, 0.5], ["F", "2i", 0.1439, 0.1121, 0.2507], ["F", "2i", 0.2498, 0.119, 0.7427], ["F", "2i", 0.3959, 0.4553, 0.2712]], "relaxed_in": "r²SCAN+U (U = 3 eV on Cu and 1.4 eV on Ti)", "starting_structure": "a calculated one from the Materials Project"}, "values": {"neel_temperature_K": null}, "ground_state": {"method": "r²SCAN+U", "program": "dft", "energy_above_hull_meV_per_atom": 0, "magnetic_order": "antiferromagnetic"}, "notes_on_the_results": {"notes": ["Without a U, this fit gave KCuF₃ five times its measured temperature, so with spins on Cu none of the figures below is given as a value.", "They are fitted to E = −Σ J e·e over pairs of unit vectors, so a positive J favours parallel spins. There are 7 couplings, out to 7.3 Å, which take in those of longer bonds. The fit misses the energies by 0.00 meV per spin, where those energies span 1.3 meV per spin. The spins are Cu 1.0 μB, by the orders' net moments.", "The chief couplings in meV, each with the first atom's number of such neighbours and how their spins lie: Cu–Cu −0.14 (2 at 5.01 Å, opposed), +0.01 (2 at 5.10 Å, opposed), +0.01 (2 at 5.18 Å, parallel), −0.01 (2 at 5.30 Å, parallel), 0.00 (2 at 5.40 Å, opposed), 0.00 (2 at 5.48 Å, parallel), −0.47 (2 at 7.29 Å, opposed).", "All of one atom's couplings add up to: Cu +1.21 meV. In such a sum each counts as positive where it favours this order. In the model, parallel spins lie 1.2 meV per spin above this order, with the structure held.", "In the model this order is stable against every small turn, so no spiral, canting or other order lies lower.", "In a classical Monte Carlo (UppASD) it orders at 2.0 K, against 4.7 K in mean field. In one direction its order has next to no stiffness, since its layers or chains are hardly coupled or since couplings cancel, and a lone layer or chain of such spins never quite orders. So the Monte Carlo's figure is only an estimate: the temperature at which the order spreads across the finite sample that was simulated, or across one of its layers. Whether and where the real crystal orders would depend on its anisotropy and on quantum fluctuations, which are left out. The Curie–Weiss temperature is −4.6 K.", "Magnons, by UppASD's linear spin-wave theory without anisotropy: their band is 2.5 meV wide, and long waves travel at 2.4 km/s in the fastest direction and 0.06 in the slowest."]}, "run_times": {"this_property": ["r²SCAN+U single point, 20 runs (spin-polarised): from 9 s (16 atoms, 60 k-points) to 25 s (32 atoms, 30 k-points) on 16 vCPUs (AMD EPYC), summing to 5.0 min.", "UppASD, classical Heisenberg Monte Carlo temperature scan with the model's ground state and spin waves (2 spins and 14 couplings per cell, supercells of some thousands of spins): 42 s on 16 vCPUs (AMD EPYC).", "Together these used 91 vCPU-minutes."]}}